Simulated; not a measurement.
{"formula": "In2AlP3", "space_group": "I-4m2", "property": "elastic stiffness", "method": {"name": "r²SCAN, from the stresses under strains of about 1% with the atoms relaxed, at 0 K", "program": "dft", "known_error": "In our tests of r²SCAN on semiconductors and insulators without moments, the bulk modulus was typically 6% from the measured one (167 crystals), and the shear modulus 4%, mostly too high (57)."}, "notes": ["The constants are the independent ones, in Voigt's notation, with x along a and y in the plane of a and b.", "The first three moduli are a polycrystal's, as Hill's means of Reuss's and Voigt's bounds, and they give the sound speeds and the Debye temperature. The hydrostatic bulk modulus is a single crystal's, in the limit of zero pressure. The minimum conductivity is Cahill's estimate of what vibrations alone would carry in the same solid fully disordered, at high temperature, and isn't the crystal's.", "An elastically stable crystal can still have unstable vibrations.", "The remaining notes are on the crystal's structure and ground state.", "The gap in r²SCAN is typically 20 to 30% too narrow, by our tests."], "structure": {"cell": {"a": 4.067, "c": 17.308}, "sites": [["In", "4e", 0, 0, 0.3377], ["Al", "2a", 0, 0, 0], ["P", "2c", 0, 0.5, 0.25], ["P", "4f", 0, 0.5, 0.5737]], "relaxed_in": "r²SCAN", "starting_structure": "a calculated one, made by putting other elements into a structure from the Materials Project or the Crystallography Open Database and relaxing it with the learned potential PET-OMat"}, "values": {"bulk_modulus_GPa": 75.4, "shear_modulus_GPa": 39.0, "young_modulus_GPa": 99.8, "poisson_ratio": 0.28, "elastically_stable": true, "elastic_constants_GPa": {"C11": 137, "C12": 32.5, "C13": 58.0, "C33": 109, "C44": 50.8, "C66": 26.2}, "density_g_per_cm3": 4.06, "hydrostatic_bulk_modulus_GPa": 75.4, "bulk_modulus_bounds_GPa": [75.4, 75.4], "shear_modulus_bounds_GPa": [36.9, 41.1], "universal_anisotropy_index": 0.57, "bulk_over_shear_modulus": 1.93, "young_moduli_along_x_y_z_GPa": [106, 106, 69.0], "linear_compressibilities_along_x_y_z_per_TPa": [4.35, 4.35, 4.55], "longitudinal_sound_speed_km_per_s": 5.61, "transverse_sound_speed_km_per_s": 3.1, "mean_sound_speed_km_per_s": 3.46, "debye_temperature_K": 357, "minimum_lattice_thermal_conductivity_W_per_m_K": 0.79}, "ground_state": {"method": "r²SCAN", "program": "dft", "energy_above_hull_meV_per_atom": 15, "magnetic_order": "none"}, "run_times": {"this_property": ["r²SCAN relaxation in a fixed cell for the elastic constants, 4 runs (6 atoms, 147 k-points): from 12 s (3 steps) to 20 s (4 steps) on 4 vCPUs (AMD EPYC), summing to 68 s."]}}